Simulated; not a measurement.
{"formula": "LiAcOS", "space_group": "P4/nmm", "property": "Bader charges", "method": {"name": "r²SCAN, with Bader's analysis of the density", "program": "our DFT code", "known_error": "In our tests on over 100 crystals, our DFT code's and VASP's mean charges of an element differed by 0.01 e in the median, and by about 0.3 e at most, in perchlorates, where our DFT code's match a calculation with all the electrons."}, "notes": ["A Bader charge is not an oxidation state: in a salt it's usually smaller, and in an alloy it also counts how the atoms share the space.", "Our own script averages the atoms' charges, and gives any maximum of the density on a bond between two like atoms of a non-metal or metalloid to those atoms.", "The values leave out spin–orbit coupling.", "The remaining notes are on the crystal's structure and ground state.", "The gap in r²SCAN is typically 20 to 30% too narrow, by our tests."], "values": {"mean_charges_e": {"Li": 0.87, "Ac": 2.19, "O": -1.44, "S": -1.63}, "mean_basin_volumes_Å3": {"Li": 3.5, "Ac": 23.1, "O": 14.0, "S": 35.3}}, "structure": {"origin_choice": 2, "cell": {"a": 4.128, "c": 8.915}, "sites": [["Li", "2a", 0.75, 0.25, 0], ["Ac", "2c", 0.25, 0.25, 0.352], ["O", "2b", 0.75, 0.25, 0.5], ["S", "2c", 0.25, 0.25, 0.8467]], "relaxed_in": "r²SCAN", "starting_structure": "a calculated one from the Alexandria database"}, "ground_state": {"method": "r²SCAN", "program": "our DFT code", "energy_above_hull_meV_per_atom": 0, "magnetic_order": "none"}, "run_times": {"this_property": ["Our DFT code, r²SCAN single point with Bader charges (8 atoms, 294 k-points): 11 s on 4 vCPUs (AMD EPYC)."]}}